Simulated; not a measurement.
{"series": "SiCl2(CH3)2*, on the clean faces of conductors", "what_changes": "the face", "about": "These values are gathered from the members' own records, and the series may have further members that aren't given here. A pair of members is compared in the methods that have both. The methods disagree on it if two put it in opposite orders, each by more than any stated margin, and it's otherwise too close to tell if one is within that margin. Signs are counted likewise. A percentage is null where the mean size is within the margin. Agreement between methods doesn't show that they're right.", "quantities": [{"quantity": "the energy of SiCl2(CH3)2(g) → SiCl2(CH3)2*, in eV", "methods_and_checks": ["Plane-wave PAW DFT. rev-vdW-DF2 made the structures and vibrations, from starts that learned potentials proposed, and r²SCAN+rVV10, optB88-vdW and RPBE are single points on those structures. optB88-vdW is close kin to rev-vdW-DF2, so their agreement shows little, and RPBE has no dispersion, so it binds large fragments too weakly. A star marks what is adsorbed. Each fragment is alone in its cell on a clean face, where a film that grows is crowded and rough. Energies are electronic, with no zero-point energy unless they say so. Against 9 binding energies of H, O and small molecules on Ru, Rh and Ir, derived from measurements, the mean absolute error was 0.33 eV (29% of the mean size) in rev-vdW-DF2, 0.49 (43%) in r²SCAN+rVV10, 0.33 (29%) in optB88-vdW and 0.29 (25%) in RPBE. In rev-vdW-DF2, all of them were too strong. RPBE's error is mostly that of NH₃ and two alkanes, which it binds too weakly or not at all. In rev-vdW-DF2, 7 differences between them of over 0.2 eV (0.61 on average) were 25% off, and 100% had the right sign. So rev-vdW-DF2 missed our pass mark (0.2 eV and 25%, with differences under 50% off and 85% right in sign). Trends between faces are barely tested. No measured case had a halogen, a precursor or a large ligand, or was on Mo or a compound."], "members": [{"member": "Cu(111)", "rev-vdW-DF2": -0.42, "r²SCAN+rVV10": -0.55, "optB88-vdW": -0.54, "RPBE": 0.3}, {"member": "Ir(111)", "rev-vdW-DF2": -0.57, "r²SCAN+rVV10": -0.76, "optB88-vdW": -0.66, "RPBE": 0.4}, {"member": "Ni(111)", "rev-vdW-DF2": -0.54, "r²SCAN+rVV10": -0.66, "optB88-vdW": -0.65, "RPBE": 0.35}, {"member": "Ru(0001)", "rev-vdW-DF2": -0.71, "r²SCAN+rVV10": -0.93, "optB88-vdW": -0.76, "RPBE": 0.47}, {"member": "W(110)", "rev-vdW-DF2": -0.69, "r²SCAN+rVV10": -0.84, "optB88-vdW": -0.74, "RPBE": 0.36}], "agreement": {"margin": 0.05, "all methods but RPBE": {"on_each_member's_sign": {"agree": 5, "disagree": 0}, "on_each_pair's_order": {"agree": 8, "disagree": 0, "too_close_to_tell": 2}}, "all methods": {"on_each_member's_sign": {"agree": 0, "disagree": 5}, "on_each_pair's_order": {"agree": 0, "disagree": 6, "too_close_to_tell": 4}}, "r²SCAN+rVV10 against rev-vdW-DF2": {"on_each_member's_sign": {"agree": 5, "disagree": 0}, "on_each_pair's_order": {"agree": 8, "disagree": 0, "too_close_to_tell": 2}, "mean_difference": -0.162, "mean_absolute_difference_as_percent_of_the_mean_size": 27.6, "mean_absolute_difference_in_changes_between_members_as_percent_of_their_mean_size": 35.6}, "optB88-vdW against rev-vdW-DF2": {"on_each_member's_sign": {"agree": 5, "disagree": 0}, "on_each_pair's_order": {"agree": 8, "disagree": 0, "too_close_to_tell": 2}, "mean_difference": -0.084, "mean_absolute_difference_as_percent_of_the_mean_size": 14.3, "mean_absolute_difference_in_changes_between_members_as_percent_of_their_mean_size": 27.4}, "RPBE against rev-vdW-DF2": {"on_each_member's_sign": {"agree": 0, "disagree": 5}, "on_each_pair's_order": {"agree": 0, "disagree": 5, "too_close_to_tell": 5}, "mean_difference": 0.962, "mean_absolute_difference_as_percent_of_the_mean_size": 164.2, "mean_absolute_difference_in_changes_between_members_as_percent_of_their_mean_size": 147.9}}}]}